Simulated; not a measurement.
{"formula": "MgAu3Zn2", "space_group": "P4/mmm", "property": "electric field gradients and quadrupole couplings", "method": {"name": "r²SCAN", "program": "dft", "known_error": "In our tests on 74 crystals, 83 quadrupole couplings of various elements lay typically 10% from the measured ones, and within 25% four times in five, though small ones can be far off."}, "notes": ["Spin–orbit coupling is left out, which can move the gradients at and beside Au. In our tests it moved some heavy elements' by next to nothing, and Bi's in Bi₂Se₃ by over half."], "caution": "Some of these results are doubtful; see the notes after them.", "structure": {"cell": {"a": 3.208, "c": 9.458}, "sites": [["Mg", "1a", 0, 0, 0], ["Au", "1d", 0.5, 0.5, 0.5], ["Au", "2h", 0.5, 0.5, 0.1787], ["Zn", "2g", 0, 0, 0.3383]], "relaxed_in": "r²SCAN", "starting_structure": "a calculated one from the Alexandria database"}, "values": {"sites": null}, "ground_state": {"method": "r²SCAN", "program": "dft", "energy_above_hull_meV_per_atom": 7, "magnetic_order": "none"}, "notes_on_the_results": {"notes": ["The gradients are for atoms at rest. Vzz is the tensor's principal value of largest size, in 10²¹ V/m², and η its asymmetry. C_Q is the size of eQVzz/h, for ¹⁹⁷Au, which has spin 3/2 and Q = +547 mb (Stone, IAEA, INDC(NDS)-0833, 2021). A site's number counts its element's sites in the structure's order. None is given as a value, since a gradient at Au didn't settle.", "At Au1, Vzz = −4.77 along c (towards a neighbouring Au) and η = 0, so ¹⁹⁷Au has C_Q = 63.1 MHz and its NQR line at 31.5 MHz.", "The gradient at Au2 didn't settle, since its Vzz of about −1.49 changes by 0.51 on a coarser mesh of k-points.", "By Löwdin's projections, Au1's d orbitals hold 9.79 electrons, and dxy + dx²−y² − (dxz + dyz)/2 − dz² is 0.00, with z along the axis of Vzz. These counts move charge from anions to cations, so they compare only between sites with like neighbours, and to about 0.03 electron. A positive imbalance makes Vzz more positive, but uneven p orbitals, which aren't counted, often outweigh it.", "Vzz at other sites: Mg +0.02, Zn −0.10.", "At another element's site that isn't called unsure, a coarser mesh of k-points may change the gradient by up to a quarter, or by 0.04 × 10²¹ V/m² where it is small."]}, "run_times": {"this_property": ["r²SCAN single point with electric field gradients (6 atoms, 3,888 k-points, 800 eV cutoff): 25 s on 16 vCPUs (AMD EPYC).", "r²SCAN single point with electric field gradients (6 atoms, 1,960 k-points, 800 eV cutoff): 42 s on 4 vCPUs (AMD EPYC).", "r²SCAN single point (6 atoms, 968 k-points): 17 s on 4 vCPUs (AMD EPYC).", "Together these used 11 vCPU-minutes."]}}